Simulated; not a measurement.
{"formula": "TiWO4", "space_group": "P2/m", "property": "band gap", "method": {"name": "HSE06, without phonons or spin–orbit coupling", "program": "dft", "known_error": "In our one test on a magnet of a 4d or 5d metal HSE06's gap was about 2 eV wider than the measured one, and in 44 magnetic insulators of 3d metals it missed by 0.7 eV on average."}, "notes": ["Those differ slightly, which adds to the error of any difference between the runs, and can by itself fail a check.", "Whether the gap is direct is judged in the zone of the magnetic cell, which is twice as large as the crystal's primitive cell and folds its bands.", "Spin–orbit coupling, which is left out, may change this gap.", "An atomic sphere holds only a third to three quarters of a 4d or 5d ion's spin.", "The remaining notes are on the crystal's structure and ground state.", "The gap in r²SCAN+U may be too narrow, but a U on Mo or W can also open a gap in a crystal that is really a metal.", "The magnetic orders were compared without spin–orbit coupling, which is strong on W, and can change which is lowest.", "r²SCAN+U can choose the wrong magnetic order, or give one to a crystal that really has none."], "caution": "Some of these results are doubtful; see the notes after them.", "structure": {"cell": {"a": 4.703, "b": 2.992, "c": 14.124, "beta": 90.36}, "sites": [["Ti", "1a", 0, 0, 0], ["Ti", "2n", 0.4983, 0.5, 0.1593], ["W", "1h", 0.5, 0.5, 0.5], ["W", "2m", -0.0026, 0, 0.3257], ["O", "2m", 0.2824, 0, 0.4298], ["O", "2m", 0.304, 0, 0.7746], ["O", "2m", 0.315, 0, 0.0956], ["O", "2n", 0.1849, 0.5, 0.9354], ["O", "2n", 0.2157, 0.5, 0.6033], ["O", "2n", 0.212, 0.5, 0.2569]], "relaxed_in": "r²SCAN+U (U = 1.4 eV on Ti and 3 eV on W)", "starting_structure": "a calculated one from the Materials Project"}, "values": {"band_gap_eV": 0.61, "gap_type": "indirect", "least_direct_gap_eV": 0.79, "band_gap_with_spin_orbit_eV": null, "sizes_of_the_largest_moments_within_atomic_spheres_μB": {"W": 0.75}}, "ground_state": {"method": "r²SCAN+U", "program": "dft", "energy_above_hull_meV_per_atom": 13, "band_gap_eV": 0.8, "band_gap_with_spin_orbit_eV": 0.8, "magnetic_order": "antiferromagnetic"}, "notes_on_the_results": {"notes": ["HSE06 can hold up moments and open a false gap in a compound of a 4d or 5d metal that is really a metal, as many ruthenates and molybdates are.", "HSE06 with spin–orbit coupling isn't set up here for magnets. The change that the coupling makes in r²SCAN+U would leave a gap of 0.61 eV, but what it does to this partly filled shell there needn't hold in HSE06.", "The remaining notes are on the crystal's structure and ground state.", "One compound that might be among its lowest competing phases, W₈O₂₁ (from the Materials Project, space group Pbam, with 116 atoms in its primitive cell), went uncalculated, so the energy above the hull may be too low.", "In its magnetic order, a distortion shifts atoms by up to 0.01 Å, which is averaged out in the structure that is given.", "A U works against bonds between atoms of Mo or W, and favours moments in their place: in our tests with r²SCAN, it removed the pairs of MoO₂'s measured structure, and took the real La₂Mo₂O₇ from 9 to 67 meV per atom above the hull. Here such atoms have moments and lie near enough to bond, so those moments, the structure and any gap may be false, and the crystal may seem more stable than it is."]}, "run_times": {"this_property": ["HSE06 single point with band energies (36 atoms, 24 k-points, bands at 2 k-points, spin-polarised): 3.0 min on 16 vCPUs (AMD EPYC).", "PBEsol+U single point, 2 runs (36 atoms, 9 k-points, spin-polarised): 16 to 17 s each on 4 vCPUs (AMD EPYC).", "PBEsol+U search for the lowest filling of the orbitals (36 atoms, 9 k-points, spin-polarised, light settings): 3.7 min on 4 vCPUs (AMD EPYC).", "HSE06 single point with band energies (36 atoms, 24 k-points, bands at 2 k-points, spin-polarised): 20 min on 16 vCPUs (AMD EPYC).", "Together these used 6.4 vCPU-hours."]}}